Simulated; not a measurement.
{"formula": "C10H12AgAsF6N4", "space_group": "C2/c", "property": "Bader charges", "method": {"name": "r²SCAN+rVV10, with Bader's analysis of the density", "program": "our DFT code", "known_error": "In our tests on over 100 crystals, our DFT code's and VASP's mean charges of an element differed by 0.01 e in the median, and by about 0.3 e at most, in perchlorates, where our DFT code's match a calculation with all the electrons."}, "notes": ["Sites are numbered by element in the order of the structure's list, and are given only where an element's atoms differ by 0.05 e or more.", "A Bader charge is not an oxidation state: in a salt it's usually smaller, and in an alloy it also counts how the atoms share the space.", "Our own script averages the atoms' charges, and gives any maximum of the density on a bond between two like atoms of a non-metal or metalloid to those atoms.", "The remaining notes are on the crystal's structure and ground state.", "r²SCAN+rVV10 puts Cu's and Ag's filled d levels too high, so such a compound's gap is typically 0.6 to 1.1 eV too narrow, and can close."], "structure": {"cell": {"a": 11.156, "b": 12.292, "c": 10.032, "beta": 103.02}, "sites": [["Ag", "4e", 0, 0.0647, 0.25], ["C", "8f", 0.0964, 0.3714, 0.4491], ["C", "8f", 0.1097, 0.3988, 0.5868], ["C", "8f", 0.1858, 0.1066, 0.5233], ["C", "8f", 0.1983, 0.3689, 0.3934], ["C", "8f", 0.2259, 0.4216, 0.6622], ["As", "4c", 0.25, 0.25, 0], ["N", "8f", 0.0833, 0.1049, 0.5769], ["N", "8f", 0.1729, 0.0815, 0.3902], ["H", "8f", 0.0018, 0.1136, 0.5087], ["H", "8f", 0.0063, 0.3515, 0.3872], ["H", "8f", 0.0314, 0.4018, 0.6336], ["H", "8f", 0.0894, 0.1507, 0.6619], ["H", "8f", 0.1921, 0.3467, 0.2876], ["H", "8f", 0.2415, 0.4423, 0.7695], ["F", "8f", 0.1456, 0.2014, 0.8554], ["F", "8f", 0.1471, 0.2143, 0.1005], ["F", "8f", 0.1832, 0.3773, 0.9737]], "relaxed_in": "r²SCAN+rVV10", "starting_structure": "a measured one from the Crystallography Open Database"}, "values": {"mean_charges_e": {"Ag": 0.58, "C": 0.3, "As": 3.26, "N": -1.28, "H": 0.21, "F": -0.71}, "charges_of_unlike_sites_e": {"C1": -0.02, "C2": 0.0, "C3": 1.04, "C4": -0.01, "C5": 0.5, "N1": -1.25, "N2": -1.31, "H1": 0.44, "H2": 0.08, "H3": 0.08, "H4": 0.46, "H5": 0.08, "H6": 0.1}, "mean_basin_volumes_Å3": {"Ag": 23.4, "C": 10.0, "As": 5.0, "N": 13.9, "H": 5.2, "F": 14.7}}, "ground_state": {"method": "r²SCAN+rVV10", "program": "our DFT code", "energy_above_hull_meV_per_atom": 196, "magnetic_order": "none"}, "notes_on_the_results": {"notes": ["The remaining notes are on the crystal's structure and ground state.", "Its volume ends 8% smaller than in the measured structure from which it began. The calculation leaves out thermal and zero-point expansion."]}, "run_times": {"this_property": ["Our DFT code, r²SCAN+rVV10 single point with Bader charges (68 atoms, 63 k-points): 49 s on 16 vCPUs (Intel Xeon)."]}}